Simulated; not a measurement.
{"formula": "Gd2OSeF2", "space_group": "P6_3/m", "property": "altermagnetism and spin splitting", "method": {"name": "r²SCAN", "program": "dft", "known_error": "Its classing of a given order agreed with a second analysis for all 137 antiferromagnets in our tests, so it is as sure as the calculated order and structure."}, "notes": ["These values belong to the calculated collinear order, which may well not be the real one, and another order would have others.", "The remaining notes are on the crystal's structure and ground state.", "The gap in r²SCAN is typically 20 to 30% too narrow, by our tests.", "r²SCAN can choose the wrong magnetic order, or give one to a crystal that really has none."], "caution": "The crystal's structure or ground state is in some doubt; see the notes after the results.", "values": {"is_altermagnet": false, "largest_spin_moment_within_a_sphere_μB": 6.87}, "structure": {"cell": {"a": 13.519, "c": 3.786}, "sites": [["Gd", "6h", 0.0555, 0.2898, 0.25], ["Gd", "6h", 0.118, 0.6028, 0.25], ["O", "6h", 0.4275, 0.0147, 0.25], ["Se", "6h", 0.487, 0.2814, 0.25], ["F", "6h", 0.0667, 0.7514, 0.25], ["F", "6h", 0.2089, 0.1071, 0.25]], "relaxed_in": "r²SCAN", "starting_structure": "a calculated one from the Materials Project"}, "ground_state": {"method": "r²SCAN", "program": "dft", "energy_above_hull_meV_per_atom": 0, "magnetic_order": "antiferromagnetic", "kind_of_order_is_decided_in_this_method": false}, "notes_on_the_results": {"notes": ["In the calculated order, spins are opposed in all of the Gd2–Gd2 pairs at 3.55 Å and in none of the Gd1–Gd1 pairs at 3.79 Å. An element's sites are numbered as they come in the structure. The real crystal's pattern can be another.", "It isn't an altermagnet, since an inversion takes one spin's atoms to the other's, which makes the two spins' bands the same at every k-point. None of the orders that were searched is one.", "The remaining notes are on the crystal's structure and ground state.", "The magnetic order is undecided, since the lowest states are too close to rank with confidence."]}}